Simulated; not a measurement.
{"step": "Si2H6* → 2 SiH3*", "covered_by": "Cl*, 14 in the cell, or 8.9 a nm²", "face": "IrSi(011)", "about": "Part of a network of reactions for the thermal atomic layer deposition of IrSi on itself. The slab was cut from the crystal at rev-vdW-DF2's lattice (a = 5.556, b = 3.295, c = 6.265 Å), and is 7.4 Å thick, with its lowest 50% of atoms held and Si outermost. In rev-vdW-DF2 it had the lowest surface energy, by only 1 to 3%, of 38 endings of 9 low-index faces that aren't polar, each in its smallest cell, at chemical potentials midway between those of the film's equilibria with its two neighbouring solids. In rev-vdW-DF2's tests of this slab with Cl, CO and an adatom, a finer k-mesh than the energies' moved an energy of adsorption by up to 0.03 eV (1.6%), and more held layers by 0.07 eV (4.1%), where the percentages are of those energies' mean size.", "method": "Plane-wave PAW DFT in our DFT code. rev-vdW-DF2 made the structures and vibrations, from starts that learned potentials proposed, and r²SCAN+rVV10, optB88-vdW and RPBE are single points on those structures. optB88-vdW is close kin to rev-vdW-DF2, so their agreement shows little. RPBE has no dispersion, so it binds large fragments too weakly, to the slab and to each other. A star marks what is adsorbed. Energies are electronic, with no zero-point energy unless they say so. PET-MAD ran with D3 dispersion. The slab is Ir48Si48, with its lowest 48 atoms held, in a cell of 1.57 nm² by 27.5 Å, with a dipole correction. Its k-mesh is 2×2 shifted for structures and 2×2 shifted for energies, which are extrapolated from a Gaussian smearing of 0.2 eV. Each energy had a search for lower electronic states. rev-vdW-DF2's also tested for a magnet, and the other methods have spin only where it found one. In a bond or a structure the slab's atoms are marked (s) and the layer's (l), and z is from the slab's highest atom under the layer alone. Atoms count as bonded within 1.22 times the sum of their covalent radii plus 0.1 Å, and hollows of different stacking aren't told apart. Wavenumbers are with the slab held still, so by the reduced mass the stretch of a bond to one of its atoms is too low, by up to about half where that atom is much the lighter. The layer is held still too, so the stretch of a heavy atom's bond to one of its light atoms can be several times too low. The layer's copies are spectators, and whatever the equation names is added to them. Every structure has that same count, which stay whole on the slab but are arranged anew, and its energy is taken against the layer alone, as its own search arranged it, which needn't be the lowest way. What is added can squeeze the spectators into the rest of a small cell, which can cost more than on a wide face at this coverage. Only a metal atom that is added, bare or in a complex, may bond to spectators, and not if one of its ligands is their like. Any other bond to one counts as another species, and so as another step. Whether such a layer would form, or last at a process's temperature, isn't tested here. Each reactant and product is at its lowest found, in a cell of its own with the whole layer. But Si2H6* was sought by landing the free molecule, so a lower form may lie behind a barrier. A path may pass through such a form, and the values still count from the given one.", "the_layer_alone_in_rev-vdW-DF2": {"copies_by_their_bonds": {"Cl to 1 Si": 8, "Cl to 2 Ir": 6}}, "search": "The learned potential PET-MAD began 36 scans and 80 guesses with the bonds half made, and refined the lowest.", "known_errors": ["Against 15 barriers of small molecules on Ru, Rh, Ir and NiAl, derived from measurements (three are those of functionals that match molecular beams, one of them RPBE), the mean absolute error was 0.41 eV (46% of the mean size) in rev-vdW-DF2, 0.50 (55%) in r²SCAN+rVV10, 0.35 (39%) in optB88-vdW and 0.16 (18%) in RPBE. On average rev-vdW-DF2 put the 7 from the gas 0.56 eV (77%) too low, the 5 splittings on the surface 0.29 eV (31%) too low and the 3 recombinations 0.28 eV (22%) too high. In rev-vdW-DF2, 29 differences between them of over 0.2 eV (0.87 on average) were 58% off, and 86% had the right sign. So rev-vdW-DF2 missed our pass mark (0.2 eV and 25%, with differences under 50% off and 85% right in sign). RPBE met it. Trends between faces are barely tested. No measured case had a halogen, a precursor or a large ligand, or was on Mo or a silicide.", "That check is of clean faces. Among spectators only two values were checked, water's binding among O on Ru and CO's barrier to burning among O on Rh (with 0.44 of a layer, against the measured 0.5), and the mean absolute error was 0.18 eV (20% of the mean size) in rev-vdW-DF2, 0.33 (37%) in r²SCAN+rVV10, 0.18 (21%) in optB88-vdW and 0.27 (30%) in RPBE. These are too few for a pass.", "A lower arrangement may exist. A fragment that is no step's reactant has seldom had such a start.", "Of 161 random states and tops on covered faces, a search twice as long from another seed found one lower by over 0.1 eV for 29 (18%), by 1.12 eV at most, and only a higher one for 25. It found one for 1 of the 2 that had none.", "In 14 random cases with no spin in the narrower cells, VASP's r²SCAN+rVV10 gave the saddles' heights over their two ends within 0.008 eV of this program's on average (1.0% of their mean size), and 0.04 eV at worst."], "outcome": "Its barrier is unknown, which doesn't show that the step is slow. The search with the potential found no path from these reactants to these products. That may mean that the layer leaves it no room or reacts with it, or only that the search failed.", "reaction_energy_eV": {"covered": {"rev-vdW-DF2": -2.21, "r²SCAN+rVV10": -2.74, "optB88-vdW": -1.62, "RPBE": -0.69, "range": "2.05 eV, 113% of their mean size (1.12 eV without RPBE)", "signs": "agree"}, "clean": {"rev-vdW-DF2": -2.52, "r²SCAN+rVV10": -2.95, "optB88-vdW": -2.22, "RPBE": -2.23}}, "notes": ["Si2H6* is bound differently on the clean face (H to 1 Ir), so the two faces' values are of unlike states."], "doubts": ["Some of these results are doubtful; see the notes after them."], "notes_on_the_results": {"doubts": ["In rev-vdW-DF2 3 of 5 starts of Si2H6* on the clean face didn't stay as they were. The lowest of those became SiH2SiH2* + 2 H*, 1.15 eV below the given state, which may be short-lived.", "On PET-MAD 13 of 40 starts of Si2H6* on the clean face broke up, so it may split as it lands. Its state is only the lowest that stayed whole.", "In rev-vdW-DF2 2 of 5 starts of SiH3* on the clean face didn't stay as they were. The lowest of those became SiH2* + H*, 0.30 eV below the given state, which may be short-lived."]}, "run_times": ["a search for a fragment's layers with the learned potential PET-MAD (120 atoms): 4,595 s on 16 vCPUs (AMD EPYC).", "anneals by molecular dynamics, and relaxations with a learned potential, and not DFT (110 atoms): 106 s on one shared H100.", "relaxations with a learned potential, and not DFT (110 atoms): 1 s on one shared H100.", "rev-vdW-DF2 relaxation of a slab in our DFT code, 4 runs (110 atoms): 137 to 169 s each on 16 vCPUs (AMD EPYC).", "rev-vdW-DF2 single point on a slab in our DFT code, with a search for lower electronic states (110 atoms): 333 s on 16 vCPUs (AMD EPYC).", "a search for a fragment's poses with the learned potential PET-MAD (104 atoms): 330 s on 16 vCPUs (Intel Xeon).", "a search for a step's saddles with the learned potential PET-MAD, 2 runs (104 to 118 atoms): 4,207 to 4,275 s each on 16 vCPUs (AMD EPYC, Intel Xeon).", "a search for a fragment's poses among spectators with the learned potential PET-MAD (118 atoms): 451 s on 16 vCPUs (AMD EPYC)."]}